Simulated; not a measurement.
{"material": "amorphous Sn₇₈Si₂₂ oxide", "nominal_atomic_percent": {"O": 66.67, "Si": 7.33, "Sn": 26.0}, "how_its_cells_were_made": "The learned potential PET-MAD-S 1.6 cooled 6 melts of about 100 atoms (starting temperature 3100 to 3900 K) at 69 to 86 K/ps, with its pressure corrected to DFT's, to 45% of their starting temperature, and then to 300 K in a few ps. VASP, in r²SCAN+rVV10 without spin, then relaxed each glass's atoms and volume at 0 K. Springs kept the hot anions from pairing. So fast a quench leaves more disorder than a real glass has, and the composition may really crystallise or unmix.", "cell": "Number 3 of 6. One cell's values scatter about the glass's.", "atoms_in_the_cell": {"O": 66, "Si": 7, "Sn": 26}, "structure": {"method": "A learned potential's quench, last relaxed in r²SCAN+rVV10 by our DFT code.", "cubic_cell_side_angstrom": 10.754, "positions_angstrom": {"O": [[8.1, 3.11, 2.91], [1.38, 9.43, 5.6], [10.23, 0.79, 4.13], [8.77, 9.51, 5.8], [8.63, 3.13, 8.65], [6.41, 4.9, 7.22], [2.85, 8.67, 3.14], [1.95, 0.78, 3.11], [7.36, 7.98, 0.56], [6.44, 7.28, 5.73], [3.32, 7.31, 6.83], [10.23, 7.52, 1.26], [2.57, 1.0, 8.64], [9.23, 6.85, 5.18], [9.24, 5.37, 7.29], [4.17, 8.63, 5.04], [4.39, 10.34, 2.06], [0.81, 6.72, 6.56], [0.65, 7.5, 3.66], [4.15, 2.45, 6.29], [2.05, 8.8, 0.16], [4.21, 0.3, 4.26], [4.11, 10.51, 7.02], [1.94, 6.25, 1.66], [4.63, 7.72, 0.7], [2.86, 1.07, 0.6], [7.12, 1.91, 6.15], [8.61, 5.02, 10.72], [7.45, 10.4, 1.32], [4.98, 10.5, 10.23], [1.22, 1.57, 6.33], [5.63, 2.34, 3.37], [2.19, 3.7, 1.43], [9.12, 9.84, 9.89], [3.18, 6.32, 9.65], [5.08, 2.34, 9.12], [5.78, 8.78, 3.16], [3.23, 3.33, 3.63], [0.08, 3.95, 0.0], [9.17, 0.46, 7.59], [8.51, 2.07, 0.62], [2.43, 3.51, 9.77], [1.74, 9.29, 8.43], [7.57, 4.77, 5.01], [0.66, 6.1, 9.39], [7.08, 0.79, 9.34], [0.07, 2.08, 1.91], [5.17, 5.07, 4.81], [3.19, 4.59, 7.35], [8.6, 8.5, 3.04], [6.64, 8.63, 8.2], [7.53, 0.35, 3.95], [9.64, 7.82, 7.8], [0.5, 3.63, 7.79], [1.2, 3.9, 5.18], [5.67, 4.83, 1.57], [0.02, 10.11, 1.91], [2.69, 5.86, 4.39], [6.28, 9.96, 5.91], [5.82, 6.18, 9.72], [9.59, 2.74, 5.91], [10.44, 4.87, 2.8], [4.22, 8.43, 8.95], [7.9, 5.79, 2.5], [0.17, 1.21, 9.78], [5.72, 1.78, 0.87]], "Si": [[9.91, 6.76, 6.62], [4.26, 9.47, 3.58], [0.37, 0.73, 2.83], [5.73, 1.25, 10.07], [0.45, 2.98, 6.32], [6.38, 5.67, 5.8], [4.57, 7.16, 9.93]], "Sn": [[7.2, 1.43, 2.22], [3.73, 1.54, 2.57], [7.33, 8.99, 4.48], [8.42, 9.34, 7.94], [9.58, 6.73, 3.21], [1.31, 2.23, 0.21], [5.34, 0.95, 5.77], [1.94, 5.19, 10.75], [1.33, 8.26, 1.88], [9.04, 9.13, 1.03], [1.68, 4.67, 3.11], [2.06, 10.66, 6.93], [5.8, 9.26, 1.06], [3.43, 2.83, 8.23], [1.9, 7.27, 8.23], [6.46, 4.3, 3.29], [8.99, 1.22, 9.54], [6.96, 6.0, 0.59], [7.95, 3.66, 6.82], [8.86, 0.79, 5.53], [2.24, 7.74, 5.03], [9.98, 4.63, 9.03], [9.39, 3.7, 1.46], [5.03, 8.63, 6.97], [3.38, 4.22, 5.45], [2.98, 10.2, 9.94]]}}, "density": {"method": "The volume that VASP's r²SCAN+rVV10 gave after the learned potential's quench.", "known_error": "It was 4% from the measured density (root mean square) in 45 oxide glasses and dense films.", "g_per_cm3": 5.79}, "thermal_conductivity": {"method": "Calculated by the harmonic theory of Allen and Feldman, in r²SCAN+rVV10 without spin, by our plane-wave PAW DFT code. That relaxed the cell's atoms again at its volume, to 0.003 eV/Å, and found its force constants by perturbation theory, at 500 eV and Γ. They were interpolated to 4×4×4 wavevectors, with the long-ranged forces of the Born charges. A mode's diffusivity sums its couplings to the others by the heat flux, and we gave that sum's delta function a Gaussian's standard deviation of 1.2 meV, which is four spacings of the lower half of the modes. The modes have Bose–Einstein statistics, and the structure is frozen at every temperature. Anharmonicity, the long free paths of sound waves, any electrons' heat and a film's interfaces are left out.", "known_error": "It usually reads low, and it failed its check on films. For about 55 bulk oxide glasses at room temperature, it gave a median 0.8 of the measured value, and 0.65 to 1.1 for eight in ten. About a quarter of those were measured as diffusivities, which we multiplied by our own heat capacities. For 19 oxide and nitride films the median was 0.8 too, but that range was 0.5 to 1.6, and it predicted the changes between one laboratory's films no better than assuming none. In–Zn and In–Ga–Zn oxides read 0.45 to 0.75, and no oxide of Hf or Zr could be checked. Other temperatures are nearly unchecked, and the cold values can be much lower still, as Si₃N₄'s was at 100 K.", "at_300_k_w_per_m_k": 0.73, "along_x_y_and_z_at_300_k_w_per_m_k": [0.726, 0.689, 0.774], "by_temperature_w_per_m_k": {"100 K": 0.401, "150 K": 0.533, "200 K": 0.622, "250 K": 0.685, "300 K": 0.73, "400 K": 0.785, "500 K": 0.817, "600 K": 0.835}}, "dielectric_response": {"method": "Perturbation theory in r²SCAN+rVV10 by our DFT code, on a shifted 2×2×2 mesh, with the ions' part from the harmonic modes at Γ. One soft mode can dominate that part in a cell.", "known_error": "These weren't themselves checked against measurements. In 356 oxide cells both constants were a median 2% above those of a method in VASP, whose static constant erred by about 25% against measured oxides. That one was 1.6 to 1.8 times too high for five of nine films with much La or Zr, and only 0.4 to 0.6 of the four highest measured constants, those of Nb₂O₅, SrTa₂O₆, LaLuO₃ and a bismuth borate.", "electronic_dielectric_constant": 3.85, "static_dielectric_constant": 13.9, "mean_born_charges_e": {"O": -1.98, "Si": 3.42, "Sn": 4.11}}, "run_times": ["r²SCAN+rVV10 relaxation, perturbation theory with a field and Allen–Feldman sums in our DFT code (99 atoms): 639 s on 16 vCPUs (Intel Xeon)."]}